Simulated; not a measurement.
{"material": "amorphous Hf₅₀Si₄₀Nb₁₀ oxide", "nominal_atomic_percent": {"Hf": 16.39, "Nb": 3.28, "O": 67.21, "Si": 13.11}, "how_its_cells_were_made": "The learned potential PET-MAD-S 1.6 cooled 6 melts of about 101 atoms (starting temperature 4000 to 4500 K) at 89 to 99 K/ps, with its pressure corrected to DFT's, to 45% of their starting temperature, and then to 300 K in a few ps. VASP, in r²SCAN+rVV10 without spin, then relaxed each glass's atoms and volume at 0 K. Springs kept the hot anions from pairing. So fast a quench leaves more disorder than a real glass has, and the composition may really crystallise or unmix.", "cell": "Number 6 of 6. One cell's values scatter about the glass's.", "atoms_in_the_cell": {"Hf": 16, "Nb": 4, "O": 68, "Si": 13}, "structure": {"method": "A learned potential's quench, last relaxed in r²SCAN+rVV10 by our DFT code.", "cubic_cell_side_angstrom": 11.031, "positions_angstrom": {"Hf": [[0.3, 8.66, 6.99], [8.68, 3.28, 5.16], [7.04, 10.58, 5.4], [4.72, 2.35, 9.25], [5.35, 8.32, 8.14], [4.76, 1.45, 1.55], [3.45, 0.05, 3.91], [8.36, 9.6, 8.36], [6.73, 9.46, 2.5], [8.77, 3.43, 9.42], [2.36, 7.54, 10.23], [5.08, 2.25, 5.25], [9.99, 1.17, 7.34], [10.5, 0.23, 10.49], [7.95, 6.82, 6.83], [6.12, 4.41, 7.43]], "Nb": [[10.19, 6.7, 3.96], [2.38, 10.44, 8.57], [1.04, 5.04, 5.63], [2.11, 5.51, 1.89]], "O": [[0.93, 1.5, 7.09], [4.4, 8.54, 6.47], [0.44, 7.07, 5.75], [7.62, 4.81, 6.13], [1.64, 3.26, 9.57], [4.18, 2.02, 3.39], [3.56, 5.04, 3.08], [1.29, 0.66, 4.52], [9.1, 2.94, 7.25], [3.24, 1.37, 5.69], [1.0, 5.8, 3.49], [7.12, 4.96, 1.85], [6.05, 8.96, 4.4], [1.69, 5.86, 9.46], [1.19, 9.51, 1.96], [10.2, 4.81, 5.01], [5.67, 1.01, 10.55], [1.9, 9.98, 6.85], [3.61, 5.73, 0.44], [8.46, 3.23, 0.36], [0.66, 1.6, 0.35], [10.37, 10.98, 3.06], [0.82, 4.6, 7.41], [10.51, 10.12, 5.71], [7.98, 5.42, 8.67], [2.88, 0.3, 1.79], [7.34, 7.6, 2.2], [1.51, 10.46, 10.49], [10.42, 10.38, 8.55], [4.83, 6.83, 4.44], [6.74, 3.09, 8.91], [6.58, 9.79, 0.54], [3.44, 2.36, 0.1], [6.39, 2.46, 1.76], [9.95, 1.55, 5.18], [2.86, 5.57, 5.59], [8.55, 6.47, 0.12], [5.15, 10.78, 2.55], [9.92, 1.78, 9.31], [9.49, 7.99, 7.64], [1.38, 6.9, 0.94], [7.89, 10.53, 3.67], [6.28, 10.1, 8.86], [5.18, 0.17, 5.19], [8.27, 10.94, 10.0], [9.9, 9.89, 0.8], [8.27, 0.05, 7.02], [9.41, 5.92, 2.48], [5.11, 4.32, 5.23], [7.32, 7.84, 9.17], [10.28, 8.38, 3.12], [3.35, 1.0, 8.66], [1.54, 3.89, 1.16], [4.92, 2.73, 7.24], [7.06, 1.96, 5.34], [1.46, 3.25, 5.11], [4.5, 4.4, 9.21], [3.41, 9.13, 4.13], [4.2, 7.02, 9.36], [7.12, 8.79, 6.79], [5.95, 6.43, 7.37], [1.27, 8.44, 8.77], [6.16, 5.86, 10.54], [8.5, 3.2, 3.17], [10.36, 4.59, 9.56], [8.73, 7.09, 5.03], [3.26, 8.89, 0.5], [3.76, 9.38, 8.95]], "Si": [[0.84, 4.59, 9.06], [8.03, 6.27, 1.67], [7.69, 3.42, 1.79], [10.65, 9.65, 2.19], [7.54, 6.42, 9.91], [4.61, 8.36, 4.89], [10.7, 0.24, 4.58], [1.7, 1.77, 5.72], [2.3, 10.08, 0.93], [4.11, 5.42, 4.56], [6.67, 10.75, 10.32], [1.8, 2.7, 0.06], [4.6, 5.67, 10.21]]}}, "density": {"method": "The volume that VASP's r²SCAN+rVV10 gave after the learned potential's quench.", "known_error": "It was 4% from the measured density (root mean square) in 45 oxide glasses and dense films.", "g_per_cm3": 5.79}, "thermal_conductivity": {"method": "Calculated by the harmonic theory of Allen and Feldman, in r²SCAN+rVV10 without spin, by our plane-wave PAW DFT code. That relaxed the cell's atoms again at its volume, to 0.003 eV/Å, and found its force constants by perturbation theory, at 500 eV and Γ. They were interpolated to 4×4×4 wavevectors, with the long-ranged forces of the Born charges. A mode's diffusivity sums its couplings to the others by the heat flux, and we gave that sum's delta function a Gaussian's standard deviation of 1.2 meV, which is four spacings of the lower half of the modes. The modes have Bose–Einstein statistics, and the structure is frozen at every temperature. Anharmonicity, the long free paths of sound waves, any electrons' heat and a film's interfaces are left out.", "known_error": "It usually reads low, and it failed its check on films. For about 55 bulk oxide glasses at room temperature, it gave a median 0.8 of the measured value, and 0.65 to 1.1 for eight in ten. About a quarter of those were measured as diffusivities, which we multiplied by our own heat capacities. For 19 oxide and nitride films the median was 0.8 too, but that range was 0.5 to 1.6, and it predicted the changes between one laboratory's films no better than assuming none. In–Zn and In–Ga–Zn oxides read 0.45 to 0.75, and no oxide of Hf or Zr could be checked. Other temperatures are nearly unchecked, and the cold values can be much lower still, as Si₃N₄'s was at 100 K.", "at_300_k_w_per_m_k": 0.68, "along_x_y_and_z_at_300_k_w_per_m_k": [0.625, 0.7, 0.716], "by_temperature_w_per_m_k": {"100 K": 0.355, "150 K": 0.478, "200 K": 0.567, "250 K": 0.632, "300 K": 0.68, "400 K": 0.745, "500 K": 0.784, "600 K": 0.809}}, "dielectric_response": {"method": "Perturbation theory in r²SCAN+rVV10 by our DFT code, on a shifted 2×2×2 mesh, with the ions' part from the harmonic modes at Γ. One soft mode can dominate that part in a cell.", "known_error": "These weren't themselves checked against measurements. In 356 oxide cells both constants were a median 2% above those of a method in VASP, whose static constant erred by about 25% against measured oxides. That one was 1.6 to 1.8 times too high for five of nine films with much La or Zr, and only 0.4 to 0.6 of the four highest measured constants, those of Nb₂O₅, SrTa₂O₆, LaLuO₃ and a bismuth borate.", "electronic_dielectric_constant": 3.46, "static_dielectric_constant": 13.4, "mean_born_charges_e": {"Hf": 4.79, "Nb": 5.56, "O": -2.16, "Si": 3.7}}, "run_times": ["r²SCAN+rVV10 relaxation, perturbation theory with a field and Allen–Feldman sums in our DFT code (101 atoms): 717 s on 16 vCPUs (AMD EPYC)."]}